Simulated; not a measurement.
{"formula": "Na3PaHf2S6", "space_group": "C2/m", "property": "orbital make-up of the electronic states", "method": {"name": "r²SCAN, with Löwdin's projections of the states", "program": "our DFT code", "known_error": "In our tests on 61 crystals, our DFT code and VASP agreed within 0.05 eV on a centre and 1 point on a share nine times in ten, but another choice of orbitals often changes a share by 10 to 60% of itself, and typically moves a centre by 0.1 eV, or by 0.3 for an early metal's d and 0.7 for a metal's p."}, "notes": ["Our DFT code projects the states on free atoms' orbitals, made orthogonal by Löwdin's method, and our own script averages over energy, so counts and shares are approximate.", "A shell's centre is the mean energy of the middle 80% of its filled states, over all its element's atoms, and its marks are the means around their 10% and 90% points. Its count includes its share of the bonds, so a formally empty shell has one too.", "Energies are from the Fermi level, and states are counted down to −12 eV, or −17 for Pa 6d, Hf 5d and S 3p. A shell may have gaps between its marks, so its centre is a mean and needn't be a level. Weight in a distant band can pull a mark far out, and the centre too.", "In reality the 5f states of Pa are much changed by spin–orbit coupling and by correlation, which are left out, so their figures are only a rough guide.", "Densities of states are of both spins, and are converged to about 5%, except beside narrow peaks and in dips. Those at the Fermi level are averaged over about 0.1 eV, so beside a steep edge they take in its tail.", "The rest of the states lies in shells that aren't named, such as most elements' outer s, or in no orbital, as between the atoms. Most metals' empty p shells aren't projected on, so their neighbours' counts and shares take in part of that weight.", "The d shell of Pa is wide enough to take in part of the neighbours' states, so its weight in the filled states and at the Fermi level can be too high.", "These states are calculated without spin–orbit coupling, which would split Hf 5d.", "The remaining notes are on the crystal's structure and ground state.", "Few compounds of Pa have been made, so a missing competing phase is likelier than usual.", "A partly filled 5f shell has several states in r²SCAN, and a calculation can end in one that is up to 0.1 eV per atom above the lowest, with another gap and another ranking of the magnetic orders. In our tests, r²SCAN's volumes for metals with moments on uranium, plutonium or americium ran from 6% too small to 15% too large.", "The ground state's moments on protactinium are the spins alone, without the orbital moments that spin–orbit coupling brings. The real moments on protactinium, and their order, may be quite different, and in many such metals they vanish.", "DFT can miss strong correlation in the 5f bands of protactinium, so the real states at the Fermi level may be quite different.", "r²SCAN can give a metal moments that are too large, or that the real one lacks, and can choose the wrong order."], "caution": "The crystal's structure or ground state is in some doubt; see the notes after the results.", "structure": {"cell": {"a": 6.469, "b": 11.195, "c": 7.121, "beta": 107.65}, "sites": [["Na", "2a", 0, 0, 0], ["Na", "4g", 0, 0.3367, 0], ["Pa", "2d", 0, 0.5, 0.5], ["Hf", "4h", 0, 0.1694, 0.5], ["S", "4i", 0.2263, 0, 0.7257], ["S", "8j", 0.2509, 0.3261, 0.728]], "relaxed_in": "r²SCAN", "starting_structure": "a calculated one from the Alexandria database"}, "values": {"filled_shells": {"Pa 6d": {"electrons_per_atom": 2.7, "centre_eV": null, "lower_mark_eV": null, "upper_mark_eV": -0.6}, "Pa 5f": {"electrons_per_atom": 1.8, "centre_eV": -1.48, "lower_mark_eV": -4.6, "upper_mark_eV": -0.2}, "Hf 5d": {"electrons_per_atom": 2.9, "centre_eV": null, "lower_mark_eV": null, "upper_mark_eV": -0.3}, "S 3p": {"electrons_per_atom": 4.7, "centre_eV": -4.61, "lower_mark_eV": -6.1, "upper_mark_eV": -3.4}}, "states_at_the_fermi_level_per_eV_per_atom": 0.34, "mean_states_per_eV_per_atom_in_ranges_from_the_fermi_level": {"−1.5 to 0 eV": 0.22, "−0.3 to 0 eV": 0.5, "0 to 0.3 eV": 0.39, "0 to 1.5 eV": 0.89}, "shares_at_the_fermi_level_percent": {"Hf 5d": 45, "Pa 5f": 31, "Pa 6d": 9, "S 3p": 9, "the rest": 7}, "states_at_the_fermi_level_per_eV_per_atom_of_its_element": {"Pa 6d": 0.37, "Pa 5f": 1.26, "Hf 5d": 0.91, "S 3p": 0.058}}, "ground_state": {"method": "r²SCAN", "program": "our DFT code", "energy_above_hull_meV_per_atom": 62, "magnetic_order": "antiferromagnetic"}, "notes_on_the_results": {"notes": ["Part of Pa 6d lies far down, among the s bands, which pull its lower mark down to −14.5 eV, and can pull its centre too, which comes out at −5.77 eV, so neither is given as a value.", "Part of Hf 5d lies far down, among the s bands, which pull its lower mark down to −11.0 eV, and can pull its centre too, which comes out at −3.97 eV, so neither is given as a value.", "Within 1.5 eV of the Fermi level the density of states, per eV and atom and averaged over about 0.1 eV, is highest (1.84) at +1.25 eV. It stays above half of that from +0.73 to +1.43 eV. Unaveraged, it is under 0.002, as in a gap or a very light band, from about −2.83 to −0.83 eV.", "The remaining notes are on the crystal's structure and ground state.", "In its magnetic order, a distortion shifts atoms by up to 0.04 Å, which is averaged out in the structure that is given."]}, "run_times": {"this_property": ["Our DFT code, r²SCAN single point with density of states (24 atoms, 144 k-points, 660-point k-mesh for the density of states, spin-polarised): 11 min on 16 vCPUs (Intel Xeon)."]}}